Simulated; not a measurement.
{"formula": "Cu3TeS3F", "space_group": "R3m", "property": "effective masses", "method": {"name": "r²SCAN without spin–orbit coupling or phonons, as the bare bands' conductivity masses, averaged over each edge's carriers at 300 K", "program": "The DFT code and BoltzTraP2 26.3.1"}, "notes": ["A carrier's mass is the harmonic mean over directions.", "The distance to the next band is the least at one k-point, among the states within 0.1 eV of the edge.", "Coordinates of k are in the reciprocal axes of the conventional cell.", "The remaining notes are on the crystal's structure and ground state.", "r²SCAN puts Cu's and Ag's filled d levels too high, so such a compound's gap is typically 0.6 to 1.1 eV too narrow, and can close."], "caution": "Some of these results are doubtful; see the notes after them.", "structure": {"cell": {"a": 7.176, "c": 9.945}, "sites": [["Cu", "9b", 0.1592, 0.8408, 0], ["Te", "3a", 0, 0, 0.6603], ["S", "9b", 0.1719, 0.8281, 0.7723], ["F", "3a", 0, 0, 0.3532]], "relaxed_in": "r²SCAN", "starting_structure": "a calculated one from the Open Quantum Materials Database"}, "values": {"electron_mass_mₑ": 0.54, "electron_masses_by_direction_mₑ": {"in the ab plane": 0.41, "along c": 1.4}, "electron_density_of_states_mass_mₑ": 1.7, "effective_density_of_conduction_states_at_300_K_per_cm3": 5.7e+19, "conduction_bottom_at": "zone-boundary point k = (0.5, 0, 0.5)", "distance_to_the_next_conduction_band_eV": 0.74, "hole_mass_mₑ": 0.84, "hole_density_of_states_mass_mₑ": 0.78, "effective_density_of_valence_states_at_300_K_per_cm3": 1.7e+19, "valence_top_at": "zone-boundary point k = (0, 0, 1.5)", "distance_to_the_next_valence_band_eV": 0.32}, "ground_state": {"method": "r²SCAN", "program": "dft", "energy_above_hull_meV_per_atom": 91, "magnetic_order": "none"}, "notes_on_the_results": {"notes": ["The gap of these bands, 0.59 eV, is well under HSE06's with spin–orbit coupling, 1.36, so their edges may be other states than the real ones, or have other shapes."], "on_the_method": {"known_error": "These bands' gap is far from HSE06's, which our tests don't cover, and a light band's mass can then be off by a factor of two or more."}}, "run_times": {"this_property": ["r²SCAN single point with band energies (8 atoms, 175 k-points, bands at 58 k-points): 16 s on 4 vCPUs (AMD EPYC).", "r²SCAN single point with band energies, 5 runs (8 atoms, 175 k-points): from 12 s (bands at 275 k-points) to 21 s (bands at 320 k-points) on 16 vCPUs (AMD EPYC), summing to 78 s.", "BoltzTraP2, band interpolation and Boltzmann transport (8 atoms, 5 bands, 797 irreducible k-points): 42 s on 4 vCPUs (AMD EPYC).", "Together these used 25 vCPU-minutes."]}}